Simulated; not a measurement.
{"formula": "Zn2SnSiP4", "space_group": "I-4", "property": "dielectric response", "method": {"name": "r²SCAN perturbation theory, at 0 K", "program": "dft", "known_error": "In our tests against measurements, in r²SCAN, electronic permittivities of main-group and closed-shell compounds were typically 4% too high (65 crystals), and static ones under 20 were 4% off (85, mostly measured at room temperature)."}, "notes": ["In our tests on crystals that have gaps under 1.5 eV and no Pb or Bi, the electronic permittivity was up to 40% off.", "The indices and the reflectance, at normal incidence, hold well below the gap and above the vibrations, and the polarisability is by Clausius and Mossotti's relation. A single permittivity is a mean over directions, and the single index and the reflectance follow from the mean electronic permittivity. The principal indices are listed lowest first, and the birefringence is their spread.", "Tensors have x along a and y in the plane of a and b, and a Born tensor is that of the atom at its site's listed position, with a row for each direction of the field. An element's sites are numbered in the structure's order.", "The listed frequencies are harmonic, at Γ and transverse, with each degenerate set given once. Stability away from Γ wasn't calculated.", "The static permittivity is for a cell that keeps its shape, so it leaves out any part from a piezoelectric strain.", "The values leave out spin–orbit coupling.", "The remaining notes are on the crystal's structure and ground state.", "The gap in r²SCAN is typically 20 to 30% too narrow, by our tests."], "caution": "Some of these results are doubtful; see the notes after them.", "values": {"static_permittivity": 12.1, "electronic_permittivity": 9.99, "ionic_permittivity": 2.13, "refractive_index": 3.16, "principal_refractive_indices": [3.157, 3.157, 3.168], "birefringence": 0.011, "reflectance_below_the_gap": 0.27, "electronic_polarisability_Å3_per_formula_unit": 29.6, "static_permittivity_tensor": [[12.1, 0, 0], [0, 12.1, 0], [0, 0, 12.1]], "electronic_permittivity_tensor": [[9.97, 0, 0], [0, 9.97, 0], [0, 0, 10.0]], "born_charges_e": [{"site": "Zn1", "mean": 1.69, "tensor": [[1.64, -0.06, 0], [0.06, 1.64, 0], [0, 0, 1.78]]}, {"site": "Zn2", "mean": 1.73, "tensor": [[1.92, 0.17, 0], [-0.17, 1.92, 0], [0, 0, 1.37]]}, {"site": "Sn", "mean": 2.59, "tensor": [[2.49, 0.09, 0], [-0.09, 2.49, 0], [0, 0, 2.79]]}, {"site": "Si", "mean": 2.19, "tensor": [[2.15, -0.45, 0], [0.45, 2.15, 0], [0, 0, 2.26]]}, {"site": "P", "mean": -2.05, "tensor": [[-2.12, 0.23, -0.2], [0.1, -1.98, 0.21], [-0.05, 0.24, -2.05]]}], "infrared_active_frequencies_cm-1": [97, 109, 133, 139, 221, 265, 317, 328, 344, 378, 457, 459], "permittivity_that_each_adds": [0.01, 0.03, 0.0, 0.04, 0.44, 0.18, 0.12, 0.26, 0.38, 0.0, 0.22, 0.45], "other_optical_frequencies_cm-1": [312, 320, 364], "highest_polar_longitudinal_frequency_cm-1": 475}, "structure": {"cell": {"a": 5.512, "c": 10.9}, "sites": [["Zn", "2a", 0, 0, 0], ["Zn", "2c", 0, 0.5, 0.25], ["Sn", "2b", 0, 0, 0.5], ["Si", "2d", 0, 0.5, 0.75], ["P", "8g", 0.2284, 0.2482, 0.8667]], "relaxed_in": "r²SCAN", "starting_structure": "a calculated one from the Open Quantum Materials Database"}, "ground_state": {"method": "r²SCAN", "program": "dft", "energy_above_hull_meV_per_atom": 9, "magnetic_order": "none"}, "notes_on_the_results": {"notes": ["The k-mesh may be coarse for the vibrations. It wasn't refined further, since a small error in their forces would change the static permittivity by under 4%.", "Of the 2.13 that the ions add to the mean permittivity, 0.45 comes from the vibration at 459 cm⁻¹ (kinetic energy 59% Si and 41% P), 0.44 from that at 221 cm⁻¹ (42% Zn, 29% P and 23% Si) and 0.38 from that at 344 cm⁻¹ (83% P and 14% Sn). The polar vibrations' mean frequency, weighted by what each adds and taken over inverse squares, is 308 cm⁻¹. That leaves out those under 221 cm⁻¹, which together add only 0.09.", "The lowest optical vibration's kinetic energy is 58% Zn, 20% Sn and 19% P, and the highest one's 59% Si and 41% P."]}, "run_times": {"this_property": ["r²SCAN DFPT Γ-point phonons, permittivity and Born charges with their ground state (8 atoms, 5×5×5 k-mesh, further k-points of its own for the field's response): 18 s on 16 vCPUs (AMD EPYC)."]}}